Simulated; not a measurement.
{"material": "amorphous Ti₆₇Ge₃₃ oxide", "nominal_atomic_percent": {"Ge": 11.0, "O": 66.67, "Ti": 22.33}, "how_its_cells_were_made": "The learned potential PET-MAD-S 1.6 cooled 6 melts of about 100 atoms (starting temperature 2900 to 3300 K) at 63 to 73 K/ps, with its pressure corrected to DFT's, to 45% of their starting temperature, and then to 300 K in a few ps. VASP, in r²SCAN+rVV10 without spin, then relaxed each glass's atoms and volume at 0 K. Springs kept the hot anions from pairing. So fast a quench leaves more disorder than a real glass has, and the composition may really crystallise or unmix.", "cell": "Number 4 of 6. One cell's values scatter about the glass's.", "atoms_in_the_cell": {"Ge": 11, "O": 66, "Ti": 22}, "structure": {"method": "A learned potential's quench, last relaxed in r²SCAN+rVV10 by our DFT code.", "cubic_cell_side_angstrom": 10.908, "positions_angstrom": {"Ge": [[8.4, 9.97, 4.16], [6.46, 6.03, 3.22], [5.3, 0.08, 0.33], [2.29, 4.7, 9.61], [4.4, 4.07, 7.39], [5.37, 3.53, 4.63], [9.53, 5.91, 3.31], [3.45, 1.58, 3.6], [2.59, 10.62, 5.62], [7.23, 0.92, 2.24], [5.53, 8.15, 10.79]], "O": [[2.02, 8.22, 8.51], [5.21, 5.42, 2.16], [4.1, 4.14, 5.68], [1.99, 2.37, 4.29], [3.41, 10.62, 8.46], [6.07, 4.49, 7.7], [3.51, 6.51, 4.68], [4.18, 2.31, 7.8], [6.43, 9.64, 0.15], [0.19, 6.62, 6.98], [4.45, 7.73, 1.2], [3.83, 10.07, 0.48], [10.08, 1.16, 6.53], [7.97, 1.23, 0.68], [5.23, 7.72, 6.66], [1.08, 2.38, 1.9], [7.85, 2.04, 3.4], [5.5, 0.92, 1.86], [2.44, 7.32, 2.42], [0.0, 0.41, 1.0], [8.21, 3.26, 9.5], [1.98, 0.93, 6.79], [2.25, 4.9, 2.61], [6.04, 2.18, 5.53], [9.24, 4.86, 7.92], [10.67, 9.5, 7.14], [0.53, 3.54, 6.72], [6.85, 7.08, 10.45], [5.77, 10.35, 7.2], [3.34, 9.17, 6.17], [5.76, 1.14, 9.93], [2.64, 0.45, 2.53], [3.18, 5.48, 10.87], [2.21, 0.57, 10.36], [1.0, 9.55, 2.42], [0.37, 9.77, 9.61], [7.06, 1.87, 7.87], [1.3, 8.04, 4.95], [0.67, 5.25, 9.45], [9.94, 10.64, 3.43], [10.52, 2.18, 4.22], [8.04, 6.31, 2.48], [9.25, 5.66, 5.02], [6.62, 4.69, 4.35], [3.2, 5.03, 8.15], [0.85, 5.04, 4.73], [0.59, 1.41, 8.82], [9.18, 8.5, 4.61], [7.96, 0.18, 5.41], [1.82, 8.62, 0.36], [3.88, 9.17, 3.58], [9.55, 8.54, 0.82], [10.25, 4.47, 2.6], [1.12, 10.67, 4.68], [4.45, 8.4, 9.41], [9.57, 7.63, 9.13], [7.32, 10.15, 2.81], [4.54, 2.87, 3.23], [8.47, 3.27, 6.05], [10.82, 7.11, 3.09], [10.52, 3.06, 10.65], [8.82, 0.28, 9.08], [2.34, 2.96, 9.94], [9.23, 5.62, 0.05], [6.05, 7.52, 4.0], [3.98, 0.64, 5.01]], "Ti": [[2.52, 1.35, 8.7], [0.14, 9.48, 0.57], [4.52, 7.93, 4.92], [7.65, 1.49, 9.81], [0.67, 2.03, 5.86], [5.62, 1.23, 7.03], [0.2, 8.07, 8.12], [9.88, 4.5, 9.74], [1.77, 6.52, 4.03], [10.41, 5.14, 6.33], [10.34, 0.14, 8.14], [0.66, 0.67, 2.88], [3.56, 6.01, 1.63], [0.88, 1.88, 0.08], [2.48, 9.47, 9.76], [0.92, 3.81, 3.2], [8.75, 1.83, 5.02], [4.59, 9.04, 7.64], [0.02, 8.85, 3.99], [7.72, 3.7, 7.7], [3.03, 9.15, 2.03], [8.69, 7.31, 10.63]]}}, "density": {"method": "The volume that VASP's r²SCAN+rVV10 gave after the learned potential's quench.", "known_error": "It was 4% from the measured density (root mean square) in 45 oxide glasses and dense films.", "g_per_cm3": 3.72}, "thermal_conductivity": {"method": "Calculated by the harmonic theory of Allen and Feldman, in r²SCAN+rVV10 without spin, by our plane-wave PAW DFT code. That relaxed the cell's atoms again at its volume, to 0.003 eV/Å, and found its force constants by perturbation theory, at 500 eV and Γ. They were interpolated to 4×4×4 wavevectors, with the long-ranged forces of the Born charges. A mode's diffusivity sums its couplings to the others by the heat flux, and we gave that sum's delta function a Gaussian's standard deviation of 1.2 meV, which is four spacings of the lower half of the modes. The modes have Bose–Einstein statistics, and the structure is frozen at every temperature. Anharmonicity, the long free paths of sound waves, any electrons' heat and a film's interfaces are left out.", "known_error": "It usually reads low, and it failed its check on films. For about 55 bulk oxide glasses at room temperature, it gave a median 0.8 of the measured value, and 0.65 to 1.1 for eight in ten. About a quarter of those were measured as diffusivities, which we multiplied by our own heat capacities. For 19 oxide and nitride films the median was 0.8 too, but that range was 0.5 to 1.6, and it predicted the changes between one laboratory's films no better than assuming none. In–Zn and In–Ga–Zn oxides read 0.45 to 0.75, and no oxide of Hf or Zr could be checked. Other temperatures are nearly unchecked, and the cold values can be much lower still, as Si₃N₄'s was at 100 K.", "at_300_k_w_per_m_k": 0.793, "along_x_y_and_z_at_300_k_w_per_m_k": [0.771, 0.772, 0.835], "by_temperature_w_per_m_k": {"100 K": 0.4, "150 K": 0.548, "200 K": 0.655, "250 K": 0.734, "300 K": 0.793, "400 K": 0.871, "500 K": 0.917, "600 K": 0.945}}, "dielectric_response": {"method": "Perturbation theory in r²SCAN+rVV10 by our DFT code, on a shifted 2×2×2 mesh, with the ions' part from the harmonic modes at Γ. One soft mode can dominate that part in a cell.", "known_error": "These weren't themselves checked against measurements. In 356 oxide cells both constants were a median 2% above those of a method in VASP, whose static constant erred by about 25% against measured oxides. That one was 1.6 to 1.8 times too high for five of nine films with much La or Zr, and only 0.4 to 0.6 of the four highest measured constants, those of Nb₂O₅, SrTa₂O₆, LaLuO₃ and a bismuth borate.", "electronic_dielectric_constant": 4.1, "static_dielectric_constant": 14.6, "mean_born_charges_e": {"Ge": 3.7, "O": -2.18, "Ti": 4.69}}, "run_times": ["r²SCAN+rVV10 relaxation, perturbation theory with a field and Allen–Feldman sums in our DFT code (99 atoms): 577 s on 16 vCPUs (AMD EPYC)."]}